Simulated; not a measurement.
{"formula": "SrGa2O4", "space_group": "P2_1/c", "property": "point defect", "of": {"defect": "N on O's site", "site": ["O", "4e", 0.4524, 0.135, 0.472]}, "method": {"name": "HSE06 supercell at one k-point, with the atoms relaxed from where r²SCAN left them after a search in PBEsol, and corrected for its size, with r²SCAN's changes of energy in a larger supercell of 224 atoms", "program": "VASP 6.6.1, with our DFT code for the band gap and the permittivities, and pydefect 0.10.1 for the correction", "known_error": "Only two deep acceptors' levels were checked, which were 0.06 and 0.13 eV deeper than measured; those tests had no larger supercell and no relaxation in the hybrid."}, "notes": ["Only the nearest neighbours are listed, so longer bonds may be left out. An element's sites are numbered in the order in which the structure lists them.", "The remaining notes are on the crystal's structure and ground state.", "The gap in r²SCAN is typically 20 to 30% too narrow, by our tests."], "caution": "Some of these results are doubtful; see the notes after them.", "values": {"host_band_gap_eV": 4.57, "stable_charges": [3, 2, 1, 0, -1], "transition_levels": [{"charges": "+3/+2", "above_valence_band_eV": 0.52, "below_conduction_band_eV": 4.05}, {"charges": "+2/+1", "above_valence_band_eV": 1.42, "below_conduction_band_eV": 3.15}, {"charges": "+1/0", "above_valence_band_eV": 2.22, "below_conduction_band_eV": 2.35}, {"charges": "0/-1", "above_valence_band_eV": 3.03, "below_conduction_band_eV": 1.54}], "capture_of_a_carrier": {"charge_before": -1, "captures": "hole", "zero_phonon_line_eV": 3.03, "relaxation_energy_eV": 1.72, "mean_phonon_energy_meV": 42, "huang_rhys_factor": 40.7, "classical_barrier_to_nonradiative_capture_eV": 0.25, "emission_peak_if_radiative_eV": 1.31, "emission_width_at_300_K_eV": 0.77}}, "structure": {"cell": {"a": 8.119, "b": 10.752, "c": 12.002, "beta": 131.05}, "sites": [["Sr", "4e", 0.2035, 0.1532, 0.1994], ["Sr", "4e", 0.2208, 0.6089, 0.2256], ["Ga", "4e", 0.1683, 0.1144, 0.905], ["Ga", "4e", 0.2585, 0.6142, 0.9296], ["Ga", "4e", 0.3486, 0.1371, 0.5677], ["Ga", "4e", 0.4025, 0.6348, 0.593], ["O", "4e", 0.0829, 0.5353, 0.7498], ["O", "4e", 0.1056, 0.2413, 0.4542], ["O", "4e", 0.1852, 0.7164, 0.4163], ["O", "4e", 0.2449, 0.5197, 0.0524], ["O", "4e", 0.3165, 0.0266, 0.0794], ["O", "4e", 0.3144, 0.1165, 0.8355], ["O", "4e", 0.4524, 0.135, 0.472], ["O", "4e", 0.4637, 0.7176, 0.7516]], "relaxed_in": "r²SCAN", "starting_structure": "a calculated one from the Materials Project"}, "ground_state": {"method": "r²SCAN", "program": "our DFT code", "energy_above_hull_meV_per_atom": 0, "magnetic_order": "none"}, "notes_on_the_results": {"notes": ["Charges from +3 to −1 were calculated, in a supercell of 112 atoms whose images lie 12.0 Å apart. There, at one mean-value k-point, away from Γ, VASP relaxed 112 defect structures with PBEsol, and then, with r²SCAN, the best at each charge that the defect held. A relaxation stops, often at its first step in the second functional, once it is predicted to gain under 4 meV more in the first or 8 meV in the second, and that gain is counted. One that runs out of steps may have up to 50 meV left. The size correction (after Kumagai and Oba) uses a static permittivity of 8.9 to 13.2 by axis. Each of three sites of O had its own search through the charges. The numbers here are for the site O7, on which the defect costs least in r²SCAN, to within 0.05 eV, at a charge of 0. Of the eight sites that O has, only three were calculated.", "VASP then relaxed the perfect cell and five of the defect's structures in HSE06, on the same lattice. The perfect cell's atoms moved by up to 0.02 Å, which gained 0.08 eV, and the defect's structures were given the same moves beforehand. The valence-band top is the perfect cell's highest level, moved by r²SCAN's step from its k-point to the true top. The gap of 4.57 eV is HSE06's by our DFT code on r²SCAN's structure, plus the 0.04 eV by which relaxing widened it at the cell's k-point.", "With r²SCAN, VASP also relaxed the states that are stable or nearly so in a larger supercell, of 224 atoms whose images lie 16.1 Å apart, and corrected them likewise. That changed their energies by 0.00 eV at +3, 0.00 eV at +2, +0.02 eV at +1, 0.00 eV at 0 and −0.02 eV at −1. HSE06 wasn't run in that cell, and its energies at those charges are given the same changes.", "As the Fermi level rises through the gap, the defect's charge goes from +3 to +2, then +1, then 0, then −1. (+3/+2) lies 0.52 eV above the valence-band top and 4.05 eV below the conduction-band bottom. (+2/+1) lies 1.42 eV above the valence-band top and 3.15 eV below the conduction-band bottom. (+1/0) lies 2.22 eV above the valence-band top and 2.35 eV below the conduction-band bottom. (0/−1) lies 3.03 eV above the valence-band top and 1.54 eV below the conduction-band bottom.", "Counting from the valence-band top, the study from r²SCAN's energies, in HSE06's gap of 4.53 eV on r²SCAN's structure, has (+3/+2) at 0.44 eV; (+2/+1) at 1.34 eV; (+1/0) at 1.96 eV; (0/−1) at 2.98 eV.", "At a charge of −1, it has 3 Ga at 1.85 to 2.20 Å and 1 Sr at 2.52 Å, where O had 2 Ga at 1.81 Å and 1 Sr at 2.48 Å, and lies 0.5 Å off the site. At a charge of 0, with one unpaired electron and 80% of the atoms' spin on one N, it has 2 Ga at 1.87 Å and 1 Sr at 2.53 Å, where O had 2 Ga at 1.81 Å and 1 Sr at 2.48 Å. At a charge of +1, it has 1 O at 1.52 Å, 2 Ga at 1.91 to 1.95 Å and 1 Sr at 2.54 Å, where O had 2 Ga at 1.81 Å and 1 Sr at 2.48 Å, and lies 0.4 Å off the site, and one O atom has moved 1.2 Å towards the defect's site. At a charge of +2, with one unpaired electron and 91% of the atoms' spin on one N and one O, it has 1 O at 1.36 Å and 1 Ga at 1.97 Å, where O had 2 Ga at 1.81 Å and 1 Sr at 2.48 Å (of which 1 Sr is now 2.88 Å away and 1 Ga is now 2.02 Å away), and lies 0.5 Å off the site, and one O atom has moved 1.3 Å towards the defect's site. At a charge of +3, it has 2 O at 1.45 to 1.48 Å and 1 Ga at 1.94 Å, where O had 2 Ga at 1.81 Å and 1 Sr at 2.48 Å (of which 1 Sr is now 2.71 Å away and 1 Ga is now 3.50 Å away), and lies 1.2 Å off the site, and 2 Ga atoms have moved 0.9 to 1.0 Å off their sites.", "The defect's own relaxation in HSE06 gained 0.03 eV at +3, 0.08 eV at +2, 0.06 eV at +1, 0.02 eV at 0 and 0.02 eV at −1.", "At a charge of −1 the defect can capture a hole from the valence-band top, which frees 3.03 eV. The atoms then move, by 5.7 amu^½ Å in mass-weighted distance, and give 1.72 eV to phonons, so the emission peaks at 1.31 eV. Of that relaxation, 0.39 eV is the correction for the cell's size, mostly for the ions' polarisation beyond it. The motion and its forces are only those within the cell. By the forces that set off that motion, the phonons' mean energy is 42 meV, and so the Huang–Rhys factor is 41. That makes the band 0.64 eV wide at half its height in the cold, and 0.77 eV at 300 K. The two states' parabolas cross 0.25 eV up, which is the classical barrier to capture without light. Any error in HSE06's gap passes into these energies. Stiff modes rule the phonons' mean energy, so the Huang–Rhys factor is a lower bound. In our one test, HSE06 put the emission of C in GaN 0.6 eV too low.", "The levels on the other sites are only for information, and are from r²SCAN's energies in the first supercell, counted from HSE06's valence-band top. On O3 it costs 0.20 eV more in mid-gap, and has (+3/+1) at 1.08 eV; (+1/0) at 1.44 eV; (0/−1) at 2.34 eV. On O8 it costs 0.13 eV more in mid-gap, and has (+3/+2) at 1.16 eV; (+2/0) at 1.35 eV; (0/−1) at 2.58 eV.", "In the study in r²SCAN, the last hole at a charge of +3 is bound hardly more deeply, if at all, than one that traps itself in the perfect crystal, which gains 1.16 eV with its self-interaction avoided. So it may belong or pass to the host, and that charge may not be stable. HSE06 often makes so wide a gap too narrow, by a few tenths of an eV or, in the widest, by over 2 eV, so levels may lie further from one edge or both than is given, and one just inside the true gap may be missed."]}, "run_times": {"this_property": ["Our DFT code, r²SCAN single point (56 atoms, 16 k-points): 11 s on 16 vCPUs (AMD EPYC).", "Our DFT code, HSE06 single point with band energies (56 atoms, 8 k-points, bands at 5 k-points): 5.8 min on 32 vCPUs (AMD EPYC).", "Our DFT code, r²SCAN single point with band energies (56 atoms, 36 k-points, bands at 4 k-points): 20 s on 16 vCPUs (AMD EPYC).", "Our DFT code, r²SCAN DFPT Γ-point phonons, permittivity and Born charges with their ground state (56 atoms, 16 k-points, further k-points of its own for the field's response): 9.4 min on 16 vCPUs (AMD EPYC).", "pydefect, finite-size charge corrections, 125 runs: 2 to 4 s each on 4 vCPUs, summing to 5.0 min.", "Its runs, timed or not, include those on the perfect crystal, and the semilocal search for the defect's structures."]}}